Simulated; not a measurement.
{"subject": "The resistance of narrow polycrystalline lines, built up from calculated scattering by phonons, walls and grain boundaries", "material": "Mo", "structure_type": "bcc", "space_group": "Im-3m (229)", "assumed_line": "The line is assumed, and isn't taken from a real process. It fills a rectangular trench twice as deep as it's wide, at 295 K. Any liner covers both sides and the floor, and carries no current. The conductor is pure and fully ordered. Its grains are randomly oriented, each fills the whole section, and they meet on flat boundaries at right angles to the line. Unless stated, a grain is as long as the conductor is wide, and all four walls scatter every electron diffusely. What liner a conductor really needs isn't calculated.", "method": {"phonons": "Plane-wave PAW DFT, in r²SCAN, PBEsol and LAK (the meta-GGA of Lebeda, Aschebrock and Kümmel), of which the first is the main method. Each functional that has a value relaxed the perfect crystal at 0 K, without spin–orbit coupling, and the linearised Boltzmann equation was solved with its harmonic phonons and their couplings. That leaves out thermal expansion, anharmonicity, point defects, and scattering by other electrons or by spins. The program warns that its PAW datasets aren't fitted to LAK, but in five crystals ones made in the run, with relaxed cores, changed that bulk resistivity by under 0.3%.", "walls": "The section was then solved on the bulk's Fermi surface in the relaxation-time approximation, with each state's transport time from the nearest patch of that solution. Resistivities are averaged over 192 orientations, as for long grains in series. Surface states, confinement and changes of width along the line are left out, so a conductor under 5 nm wide gets no value.", "boundaries": "A boundary's specific resistance is from its Landauer transmission at 300 K in the same functional, less the perfect crystals' ballistic resistance, on a structure that r²SCAN relaxed at its own lattice from learned potentials' proposals. The mean is over clean, asymmetric, high-angle boundaries, drawn at random from those that fit a small cell. So it has no twin, low-angle boundary or impurity, unlike a real line's. The search may have missed a boundary's lowest form. All methods share a conductor's boundaries, so their agreement leaves out that sample's error.", "sum": "That mean, divided by the grains' length, is added to the single crystals' resistivity, by Matthiessen's rule. The resistance is that sum divided by the conductor's area inside any liner. Nothing is fitted to a measurement. In a test of that rule, free electrons with four metals' paths were traced through planes of the same transmission in a 12 nm trench. The lines came out about 3 to 13% over the sum if the planes passed all angles alike, most of all copper's, and 8 to 13% under it if they were smooth thin barriers, which reflect more at grazing angles.", "runs": "The table of runs leaves out the boundaries', the faces' and any other conductor's."}, "lab_checks": {"whole_lines": "No whole line was compared with a measurement. Its parts' methods were, on some conductors, and their errors carry over, not necessarily alike in each conductor.", "bulk": "This method passed its lab check on elemental metals. At room temperature the main method differed from the measured phonon-limited resistivities of 7 nonmagnetic cubic metals by 8% on average (6 too low), and gave no value for one hexagonal one. In the one magnet, whose scattering by spins it leaves out, it was 55% too low. It differed from less certain values for Ru by 13% on average (all too low).", "diffuse_walls": "This model passed its lab check on elemental metals' films. With diffuse faces the main method differed from 16 measured rises in resistivity of thin single-crystal films, of 6 elemental metals and nearly all from one laboratory, by 39% on average (12 too low), where our limit for passing is 50%, and gave about half of the one magnet's. It differed from 12 less certain values by a factor of 1.5 on average. An earlier study of this model missed a stricter limit on more films. Lines are unchecked. No compound has a firm check.", "elements'_general_boundaries": "This method missed its lab check. As a share of what measured polycrystals show for each boundary crossed, which is itself uncertain by up to twofold, the median resistance of three to five clean general boundaries was about 110% in Al, 30% in Cu and 30% in Ni. Against less certain measurements it was about 110% in Ag, 50% in Au and 90% in Mo. In Zn the search gave too few boundaries to compare. Earlier studies by this method missed too, as real boundaries in bulk metals resisted more than the calculated ones.", "elements'_coincidence_boundaries": "This method missed its lab check. As a share of what measured polycrystals show for each boundary crossed, which is itself uncertain by up to twofold, the median resistance of clean coincidence boundaries was about 90% in Al, 20% in Cu and 20% in Ni. Against less certain measurements it was about 50% in Au and 80% in Mo. Aluminium's coherent twin resisted 9 times as much as in its one measurement, in each of two programs. Earlier studies by this method missed too, as real boundaries in bulk metals resisted more than the calculated ones."}, "our_tests": "In r²SCAN, this crystal's films and square lines of 5 to 20 nm on the Cartesian axes differ by up to 1.4% between the relaxation-time approximation and a fuller solution.", "doubts": ["Some of these results are doubtful; see the notes after them."], "calculated_inputs": {"r²SCAN": {"bulk_resistivity_averaged_over_directions_uOhm_cm": 5.29, "bulk's_current_weighted_mean_free_path_nm": 13.5, "boundaries_calculated": 24, "their_mean_specific_resistance_fOhm_m2": 0.931, "its_standard_error_percent": 1.2, "their_least_and_most_fOhm_m2": [0.82, 1.03]}, "PBEsol": {"bulk_resistivity_averaged_over_directions_uOhm_cm": 5.18, "bulk's_current_weighted_mean_free_path_nm": 13.0, "boundaries_calculated": 24, "their_mean_specific_resistance_fOhm_m2": 0.892, "its_standard_error_percent": 1.2, "their_least_and_most_fOhm_m2": [0.794, 0.981]}, "LAK": {"bulk_resistivity_averaged_over_directions_uOhm_cm": 6.34, "bulk's_current_weighted_mean_free_path_nm": 12.9, "boundaries_calculated": 24, "their_mean_specific_resistance_fOhm_m2": 0.982, "its_standard_error_percent": 1.2, "their_least_and_most_fOhm_m2": [0.854, 1.08]}}, "trench_widths_nm": [6, 8, 10, 12, 15, 20, 30, 50], "resistivity_with_no_liner_in_r²SCAN_by_width_uOhm_cm": {"phonons": 5.29, "walls": [7.68, 5.77, 4.61, 3.83, 3.05, 2.26, 1.48, 0.857], "boundaries": [15.5, 11.6, 9.31, 7.76, 6.21, 4.66, 3.1, 1.86], "whole": [28.5, 22.7, 19.2, 16.9, 14.5, 12.2, 9.87, 8.01]}, "resistance_by_width_Ohm_per_um": {"with no liner": {"r²SCAN": [3960, 1770, 961, 586, 323, 153, 54.8, 16.0], "PBEsol": [3790, 1700, 922, 563, 311, 147, 53.0, 15.5], "LAK": [4350, 1960, 1070, 654, 363, 173, 62.7, 18.6]}, "with a 0.5 nm liner": {"r²SCAN": [5680, 2300, 1180, 691, 367, 167, 58.1, 16.5], "PBEsol": [5440, 2210, 1130, 663, 353, 161, 56.1, 16.0], "LAK": [6220, 2540, 1300, 769, 411, 189, 66.3, 19.1]}, "with a 1 nm liner": {"r²SCAN": [null, 3110, 1470, 826, 421, 184, 61.6, 17.1], "PBEsol": [null, 2980, 1410, 793, 404, 177, 59.5, 16.6], "LAK": [null, 3410, 1630, 918, 470, 208, 70.3, 19.8]}, "with a 2 nm liner": {"r²SCAN": [null, null, 2550, 1260, 573, 227, 69.8, 18.3], "PBEsol": [null, null, 2450, 1210, 550, 219, 67.4, 17.7], "LAK": [null, null, 2810, 1390, 637, 255, 79.5, 21.1]}}, "in_a_12_nm_trench_with_a_1_nm_liner": {"resistance_by_the_grains'_length_Ohm_per_um": {"a third of the conductor's width": {"r²SCAN": 1640, "PBEsol": 1570, "LAK": 1770}, "the conductor's width": {"r²SCAN": 826, "PBEsol": 793, "LAK": 918}, "three times the conductor's width": {"r²SCAN": 557, "PBEsol": 535, "LAK": 633}, "endless": {"r²SCAN": 422, "PBEsol": 406, "LAK": 491}}, "range_across_methods_at_the_usual_length_as_percent_of_their_mean": 15.0}, "in_a_12_nm_trench_with_calculated_walls": {"method": "DFT gave the Bloch states' reflections at one face under a thin layer, which a learned potential quenched and DFT relaxed, and from those the share of their drift that a thick film loses there (1 for a diffuse face). One minus that is taken as Fuchs' specularity on all four walls of every grain, whatever their orientations, and a loss over 1 is extrapolated. That is only a rough guide, above all where the conductor is narrower than its mean free path.", "lab_check": "This method missed its lab check. The main method differed from 14 measured rises in resistivity of thin single-crystal films, of 6 elemental metals, by a factor of 1.8 on average (all too low), with a guessed roughness or cover and the other face diffuse. In the one magnet it was over fourfold too low. It differed from 12 measured effects of covering or roughening a face by a factor of 2.0 on average, and on differences between one metal's covers did hardly better than predicting none. Nearly all of those measurements are from one laboratory. No compound has a firm check. Earlier calculations of scattering at faces missed too.", "walls": [{"face": "Mo(110), under a thin quenched layer of SiO2", "trench_has": "no liner", "r²SCAN": {"drift_lost": 0.72, "in_each_sample": [0.73, 0.7], "whole_line's_resistance_against_that_with_diffuse_walls_percent": -7}, "PBEsol": {"drift_lost": 0.73, "in_each_sample": [0.75, 0.71], "whole_line's_resistance_against_that_with_diffuse_walls_percent": -7}, "LAK": {"drift_lost": 0.72, "in_each_sample": [0.73, 0.7], "whole_line's_resistance_against_that_with_diffuse_walls_percent": -7}}, {"face": "Mo(110), under a thin quenched layer of TiN", "trench_has": "a 1 nm liner", "note": "That face's own record has a doubt.", "r²SCAN": {"drift_lost": 0.74, "in_each_sample": [0.73, 0.75], "whole_line's_resistance_against_that_with_diffuse_walls_percent": -7}, "PBEsol": {"drift_lost": 0.76, "in_each_sample": [0.74, 0.77], "whole_line's_resistance_against_that_with_diffuse_walls_percent": -6}, "LAK": {"drift_lost": 0.73, "in_each_sample": [0.72, 0.73], "whole_line's_resistance_against_that_with_diffuse_walls_percent": -7}}, {"face": "Mo(110), under a thin quenched layer of TaN", "trench_has": "a 1 nm liner", "r²SCAN": {"drift_lost": 0.74, "in_each_sample": [0.71, 0.78], "whole_line's_resistance_against_that_with_diffuse_walls_percent": -7}, "PBEsol": {"drift_lost": 0.76, "in_each_sample": [0.73, 0.8], "whole_line's_resistance_against_that_with_diffuse_walls_percent": -6}, "LAK": {"drift_lost": 0.74, "in_each_sample": [0.7, 0.78], "whole_line's_resistance_against_that_with_diffuse_walls_percent": -7}}]}, "against_copper": {"about": "Copper's line is calculated likewise, in the same trench and functional, from 24 boundaries. Where a ratio stays near 1, a small error moves the widths a long way. Copper's calculated boundaries resist several times less than measured polycrystals imply, and some other metals' came nearer, so a comparison may well favour copper. An equal error in two conductors wouldn't cancel.", "with no liner, against copper with a 2 nm liner, in trenches of 9 to 50 nm": {"resistance_over_copper's_in_r²SCAN_by_width": [null, null, 0.889, 1.11, 1.35, 1.65, 2.0, 2.38], "trench_widths_at_which_it_resists_less_nm": {"r²SCAN": "9 to 10.9", "PBEsol": "9 to 11.2", "LAK": "9 to 10.4"}, "those_in_r²SCAN_if_boundaries_resisted_three_times_as_much": {"in both": "9 to 9.1", "in copper alone": "9 to 16.4"}}, "with a 0.5 nm liner, against copper with a 2 nm liner, in trenches of 9 to 50 nm": {"resistance_over_copper's_in_r²SCAN_by_width": [null, null, 1.09, 1.3, 1.54, 1.8, 2.12, 2.45], "trench_widths_at_which_it_resists_less_nm": {"r²SCAN": "9 to 9.2", "PBEsol": "9 to 9.5", "LAK": "none"}, "those_in_r²SCAN_if_boundaries_resisted_three_times_as_much": {"in both": "none", "in copper alone": "9 to 14.1"}}, "with a 1 nm liner, against copper with a 2 nm liner, in trenches of 9 to 50 nm": {"resistance_over_copper's_in_r²SCAN_by_width": [null, null, 1.36, 1.56, 1.76, 1.99, 2.25, 2.53], "trench_widths_at_which_it_resists_less_nm": {"r²SCAN": "none", "PBEsol": "none", "LAK": "none"}, "those_in_r²SCAN_if_boundaries_resisted_three_times_as_much": {"in both": "none", "in copper alone": "9 to 11.5"}}, "with no liner, against copper with a 1 nm liner, in trenches of 7 to 50 nm": {"resistance_over_copper's_in_r²SCAN_by_width": [null, 1.32, 1.52, 1.67, 1.84, 2.03, 2.28, 2.55], "trench_widths_at_which_it_resists_less_nm": {"r²SCAN": "none", "PBEsol": "none", "LAK": "none"}, "those_in_r²SCAN_if_boundaries_resisted_three_times_as_much": {"in both": "none", "in copper alone": "7 to 9.7"}}, "with a 1 nm liner, against copper with a 1 nm liner, in trenches of 7 to 50 nm": {"resistance_over_copper's_in_r²SCAN_by_width": [null, 2.31, 2.33, 2.35, 2.39, 2.45, 2.56, 2.71], "trench_widths_at_which_it_resists_less_nm": {"r²SCAN": "none", "PBEsol": "none", "LAK": "none"}, "those_in_r²SCAN_if_boundaries_resisted_three_times_as_much": {"in both": "none", "in copper alone": "none"}}}, "conventional_cell_by_method": {"r²SCAN": {"a_A": 3.1508}, "PBEsol": {"a_A": 3.1298}, "LAK": {"a_A": 3.1926}}, "primitive_cell_in_r²SCAN": {"vectors_A": [[-1.5754, 1.5754, 1.5754], [1.5754, -1.5754, 1.5754], [1.5754, 1.5754, -1.5754]], "fractional_sites": [["Mo", 0.0, 0.0, 0.0]]}, "notes_on_the_results": {"doubts": ["At 4 of its 24 boundaries, in one method or more, a crystal's potential in the slab strays from its bulk's by over 0.15 eV somewhere, so the slab may be too short."]}, "run_times": ["r²SCAN relaxation of the crystal, with a search for lower electronic states, in the DFT code (1 atoms): 18 s on 16 vCPUs (AMD EPYC).", "PBEsol relaxation of the crystal, with a search for lower electronic states, in the DFT code (1 atoms): 16 s on 16 vCPUs (AMD EPYC).", "LAK relaxation of the crystal, with a search for lower electronic states, in the DFT code (1 atoms): 14 s on 32 vCPUs (AMD EPYC).", "r²SCAN phonons and phonon-limited resistivity, in the DFT code (1 atoms): 93 s on 32 vCPUs (AMD EPYC).", "PBEsol phonons and phonon-limited resistivity, in the DFT code (1 atoms): 102 s on 32 vCPUs (AMD EPYC).", "LAK phonons and phonon-limited resistivity, in the DFT code (1 atoms): 111 s on 32 vCPUs (AMD EPYC)."]}